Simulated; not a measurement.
{"material": "amorphous SiO₂/largely crystalline HfO₂ with an oxide layer of 75% Y and 25% Tl", "family": "dipole layers between amorphous silica and largely crystalline hafnia", "design": {"dopant": "Tl", "codopant": "Y", "share": 75}, "added_cations_1e14_per_cm2": {"Tl": 1.81, "Y": 5.44}, "method": "Learned potentials made this structure. NEP89 quenched the two films, and PET-MAD relaxed them, and then, with every mass set to 25 u, melted the middle of the stack at 5000 K, held it at 3200 K for 4.5 ps, cooled it to 1400 K in 9 ps and then to 100 K, and relaxed it. r²SCAN at 500 eV (PAW, Γ point, dipole correction) then relaxed it for up to 12 steps, towards 0.12 eV/Å. Atoms tagged 0 stayed where the potentials put them, and those tagged 2 moved as one body. The undoped stacks' and crystalline oxides' values were calculated beforehand in the DFT code, with the same PAW files. A threshold shift is the vacuum step of a blank, which is the same stack with a layer of HfO₂, less this stack's.", "check_against_measurements": "This method missed its check: for six elements, differences between mean shifts were 0.32 V off, where 0.25 was allowed and predicting no change gives 0.44. That supports a large change's direction, and not its size. The other quantities are unchecked. No measured shift was compared for Tl. Measured with Y alone, in other stacks: −0.14 V for 0.1 nm of its oxide, and −0.22 V for 0.7 nm (Zheng et al., IEEE Transactions on Electron Devices, 2022).", "limits": "There is no silicon channel, gate metal or fixed charge, and the layer was put at the interface by hand. The potentials have no explicit long-range electrostatics. PET-MAD's energies favour large dipoles more than r²SCAN's do, so it probably exaggerates differences between layers. The slab's free faces can set its gap. The melt's height is fixed by an assumed volume for each oxide, which the added thickness mostly repeats.", "note": "This is one small glass. Its step scatters from glass to glass by 0.6 to 1.2 V, depending on the layer, so only the mean of many is a prediction. A state's shares are as the DFT code divides it among the atoms, and another division would give other shares.", "zero_of_the_shifts": "The blank only adds HfO₂ to HfO₂, which should shift nothing, yet its vacuum step lies 0.26 ± 0.05 V from that of the stack with no layer, for an unknown cause. So the zero of these shifts is unsure by about that much, and those from the blank were mostly more negative than the measured ones.", "threshold_shift_of_all_cells_V": {"mean": -0.614, "standard_error": 0.071, "cells": 126, "mean_from_the_stack_with_no_layer": -0.345}, "r2SCAN": {"vacuum_step_hafnia_less_silica_eV": -1.045, "slab_gap_eV": 4.152, "highest_filled_state_shares": {"O": 0.94, "Si": 0.06, "Hf": 0.0, "Y": 0.0, "Tl": 0.0}, "lowest_empty_state_shares": {"O": 0.45, "Si": 0.0, "Hf": 0.28, "Y": 0.23, "Tl": 0.04}, "threshold_shift_V": -0.599, "largest_force_left_eV_per_angstrom": 0.097, "dopants": {"Tl": {"effective_coordination_number": 5.15, "oxygen_bond_angstrom": 2.839, "share_of_its_oxygens_on_Si": 0.85, "share_of_its_oxygens_on_Hf": 0.08}, "Y": {"effective_coordination_number": 4.79, "oxygen_bond_angstrom": 2.216, "share_of_its_oxygens_on_Si": 0.54, "share_of_its_oxygens_on_Hf": 0.54}}, "Si_O_Si_bridges": 40, "oxygens_on_one_Si": 15, "O_O_bonds": 0}, "structure_from_the_learned_potentials": {"cell_angstrom": [10.5, 10.5, 29.0], "elements": "O Si Si O O Si Si O O Si O O Si O O O O O Si O O O O O O O O O Si O O Si O O O Si Si O O O Si O O O Si O O Si O O Si Si Si O Si O O O O Si O O Si Si Si O Si Si O O O O O O Hf O Hf Hf O O O O Hf Hf O Hf O O O O O O Hf Hf O O Hf Hf O O Hf O O Hf Hf O O O O Hf Hf O O Hf O O Hf O O O O O Hf O O Hf O Hf O Hf O O O O Hf O O O Hf O O O O Hf Y Tl O O O Y O O O O O O Tl Y Y Y O Y", "tags": "011101000001011010001111010101010000000011110111101000111001010111011001112211222121221112221211221122122221111211211122121212111222221211221121111111111111111111", "positions_angstrom": [[0.079, 10.281, 7.612], [9.032, 5.724, 12.905], [6.4, 4.416, 12.747], [0.881, 3.89, 9.82], [1.404, 2.57, 7.408], [6.305, 3.93, 8.702], [5.028, 10.358, 6.976], [2.867, 2.865, 5.298], [10.083, 4.404, 7.632], [9.795, 4.608, 6.02], [2.537, 8.238, 8.381], [9.096, 4.543, 14.009], [1.362, 2.436, 5.787], [9.362, 7.268, 16.095], [6.992, 0.919, 10.319], [9.0, 10.304, 5.453], [6.003, 9.006, 10.714], [5.268, 10.115, 8.556], [1.043, 3.939, 8.208], [8.203, 4.44, 5.669], [8.192, 9.452, 9.18], [4.973, 4.721, 12.008], [9.303, 7.219, 13.524], [0.432, 8.857, 10.002], [4.459, 1.349, 6.673], [2.367, 0.048, 10.422], [0.972, 0.906, 5.396], [3.763, 6.972, 12.152], [0.024, 10.211, 5.975], [10.161, 5.369, 11.778], [4.045, 9.175, 6.444], [3.634, 7.485, 13.742], [6.815, 3.069, 7.452], [0.403, 8.743, 5.454], [2.076, 5.134, 7.813], [9.358, 0.05, 8.664], [3.682, 5.298, 8.035], [0.218, 3.483, 5.26], [10.279, 6.094, 5.571], [7.656, 1.917, 5.334], [3.774, 5.526, 11.316], [4.799, 1.268, 11.74], [7.514, 5.547, 12.347], [5.59, 2.993, 9.78], [0.621, 7.326, 6.194], [3.867, 5.491, 9.681], [6.903, 0.084, 20.079], [6.004, 2.017, 11.032], [2.113, 7.434, 14.377], [2.228, 7.192, 5.983], [9.03, 8.255, 14.813], [4.264, 2.882, 6.144], [7.805, 0.562, 6.198], [8.265, 0.832, 7.743], [0.82, 10.308, 10.677], [6.833, 2.959, 12.11], [6.602, 5.407, 8.859], [6.435, 10.212, 6.194], [4.238, 3.925, 7.402], [0.968, 5.149, 10.862], [4.31, 6.599, 7.282], [1.266, 6.498, 10.038], [3.308, 7.849, 6.992], [10.095, 3.732, 14.984], [1.116, 7.767, 9.053], [10.123, 0.726, 9.942], [7.058, 3.302, 5.882], [6.672, 9.937, 9.622], [2.324, 4.871, 11.74], [5.545, 3.432, 5.265], [0.199, 7.421, 7.778], [0.87, 4.672, 15.268], [9.641, 7.169, 19.993], [0.137, 2.293, 14.416], [4.154, 3.634, 22.214], [0.272, 3.636, 23.689], [5.697, 8.907, 19.597], [3.099, 7.127, 18.616], [5.569, 5.388, 21.731], [3.039, 5.383, 21.926], [2.713, 0.132, 23.737], [6.139, 4.398, 14.346], [6.817, 1.882, 23.315], [3.183, 3.648, 18.155], [8.291, 5.384, 21.927], [6.818, 8.882, 23.315], [3.848, 4.062, 16.243], [1.684, 7.104, 20.037], [1.822, 5.573, 17.932], [7.963, 7.132, 23.738], [5.522, 3.636, 23.686], [5.566, 1.886, 21.729], [5.537, 5.159, 16.093], [1.568, 8.881, 23.316], [9.302, 3.268, 16.332], [1.721, 2.165, 17.737], [1.568, 5.382, 23.317], [4.155, 7.134, 22.216], [9.684, 3.583, 19.954], [1.71, 8.38, 17.79], [1.568, 1.883, 23.315], [0.272, 0.136, 23.688], [6.911, 7.001, 19.452], [9.405, 3.633, 22.215], [9.404, 7.135, 22.215], [0.271, 7.138, 23.691], [0.317, 1.887, 21.731], [6.705, 4.443, 17.584], [9.674, 0.07, 20.182], [8.37, 7.238, 18.027], [5.868, 5.238, 19.59], [3.04, 8.882, 21.927], [4.44, 5.596, 18.119], [0.43, 5.393, 19.6], [7.963, 0.132, 23.737], [4.355, 1.948, 18.098], [8.392, 3.456, 18.207], [4.414, 3.674, 19.976], [2.713, 7.13, 23.739], [3.04, 1.885, 21.926], [9.536, 8.989, 18.145], [8.29, 8.884, 21.926], [8.3, 0.096, 18.694], [2.714, 3.632, 23.74], [1.709, 3.716, 19.729], [9.404, 0.134, 22.213], [4.421, 0.054, 19.975], [5.735, 1.872, 19.596], [7.014, 9.154, 17.906], [4.153, 0.134, 22.214], [5.521, 0.138, 23.687], [0.319, 5.388, 21.732], [8.29, 1.884, 21.925], [5.521, 7.137, 23.69], [0.5, 8.826, 19.588], [0.318, 8.887, 21.731], [2.142, 0.22, 15.832], [4.403, 8.708, 17.895], [6.818, 5.382, 23.316], [5.568, 8.886, 21.732], [4.438, 7.242, 20.14], [7.184, 1.716, 18.096], [7.964, 3.632, 23.739], [0.636, 1.944, 19.616], [3.065, 0.14, 17.912], [8.733, 0.688, 12.845], [6.758, 6.801, 16.645], [7.582, 8.933, 14.79], [1.588, 0.108, 19.49], [1.629, 9.649, 14.044], [9.691, 1.594, 18.191], [10.152, 9.454, 14.938], [7.004, 3.587, 19.885], [3.832, 9.105, 13.515], [4.657, 6.91, 14.882], [9.411, 5.435, 18.136], [2.938, 3.031, 14.161], [0.256, 1.202, 16.268], [0.951, 6.584, 16.126], [4.142, 9.79, 11.338], [0.561, 10.306, 12.274], [5.88, 8.556, 16.004]]}, "structure_after_r2SCAN": {"cell_angstrom": [10.5, 10.5, 29.0], "elements": "O Si Si O O Si Si O O Si O O Si O O O O O Si O O O O O O O O O Si O O Si O O O Si Si O O O Si O O O Si O O Si O O Si Si Si O Si O O O O Si O O Si Si Si O Si Si O O O O O O Hf O Hf Hf O O O O Hf Hf O Hf O O O O O O Hf Hf O O Hf Hf O O Hf O O Hf Hf O O O O Hf Hf O O Hf O O Hf O O O O O Hf O O Hf O Hf O Hf O O O O Hf O O O Hf O O O O Hf Y Tl O O O Y O O O O O O Tl Y Y Y O Y", "tags": "011101000001011010001111010101010000000011110111101000111001010111011001112211222121221112221211221122122221111211211122121212111222221211221121111111111111111111", "positions_angstrom": [[0.079, 10.281, 7.612], [8.848, 5.685, 12.677], [6.3, 4.327, 12.594], [0.87, 3.852, 9.803], [1.404, 2.57, 7.408], [6.099, 3.863, 8.643], [5.028, 10.358, 6.976], [2.867, 2.865, 5.298], [10.083, 4.404, 7.632], [9.795, 4.608, 6.02], [2.537, 8.238, 8.381], [8.896, 4.521, 13.796], [1.362, 2.436, 5.787], [9.134, 7.108, 15.774], [6.98, 0.89, 10.232], [9.0, 10.304, 5.453], [5.999, 8.969, 10.692], [5.268, 10.115, 8.556], [1.043, 3.939, 8.208], [8.203, 4.44, 5.669], [8.21, 9.433, 9.173], [4.825, 4.58, 11.942], [9.163, 7.191, 13.232], [0.464, 8.893, 9.978], [4.459, 1.349, 6.673], [2.436, 0.085, 10.211], [0.972, 0.906, 5.396], [3.681, 6.908, 11.993], [0.024, 10.211, 5.975], [9.998, 5.295, 11.593], [4.045, 9.175, 6.444], [3.456, 7.305, 13.586], [6.815, 3.069, 7.452], [0.403, 8.743, 5.454], [2.076, 5.134, 7.813], [9.358, 0.05, 8.664], [3.682, 5.298, 8.035], [0.218, 3.483, 5.26], [10.279, 6.094, 5.571], [7.656, 1.917, 5.334], [3.659, 5.428, 11.265], [4.8, 1.137, 11.702], [7.321, 5.524, 12.146], [5.421, 2.85, 9.677], [0.621, 7.326, 6.194], [3.767, 5.419, 9.662], [6.65, -0.173, 19.734], [5.938, 1.933, 10.933], [1.913, 7.197, 14.126], [2.228, 7.192, 5.983], [8.817, 8.157, 14.551], [4.264, 2.882, 6.144], [7.805, 0.562, 6.198], [8.265, 0.832, 7.743], [0.907, 10.374, 10.555], [6.795, 2.916, 11.929], [6.297, 5.354, 8.841], [6.435, 10.212, 6.194], [4.238, 3.925, 7.402], [0.885, 5.129, 10.817], [4.31, 6.599, 7.282], [1.225, 6.497, 10.038], [3.308, 7.849, 6.992], [9.85, 3.561, 14.679], [1.113, 7.767, 9.049], [10.14, 0.763, 9.904], [7.058, 3.302, 5.882], [6.669, 9.894, 9.593], [2.202, 4.837, 11.747], [5.545, 3.432, 5.265], [0.199, 7.421, 7.778], [0.68, 4.403, 15.012], [9.386, 6.89, 19.644], [-0.18, 2.135, 14.04], [3.889, 3.354, 21.855], [0.007, 3.357, 23.33], [5.443, 8.641, 19.25], [2.854, 6.862, 18.271], [5.304, 5.109, 21.372], [2.774, 5.104, 21.567], [2.449, -0.147, 23.378], [6.073, 4.216, 14.175], [6.552, 1.603, 22.956], [2.937, 3.372, 17.808], [8.026, 5.104, 21.567], [6.553, 8.602, 22.956], [3.64, 3.777, 15.917], [1.433, 6.84, 19.688], [1.602, 5.296, 17.601], [7.698, 6.852, 23.379], [5.258, 3.357, 23.327], [5.302, 1.607, 21.37], [5.295, 4.946, 15.842], [1.304, 8.601, 22.957], [9.046, 3.047, 16.003], [1.477, 1.912, 17.426], [1.303, 5.103, 22.958], [3.89, 6.854, 21.856], [9.432, 3.316, 19.591], [1.437, 8.101, 17.436], [1.303, 1.603, 22.955], [0.007, -0.143, 23.329], [6.652, 6.75, 19.118], [9.14, 3.354, 21.855], [9.139, 6.855, 21.856], [0.007, 6.858, 23.332], [0.052, 1.608, 21.372], [6.496, 4.251, 17.316], [9.418, -0.187, 19.823], [8.118, 6.971, 17.698], [5.627, 4.973, 19.26], [2.776, 8.603, 21.567], [4.204, 5.346, 17.784], [0.204, 5.124, 19.254], [7.699, -0.148, 23.378], [4.122, 1.674, 17.746], [8.153, 3.205, 17.883], [4.167, 3.408, 19.613], [2.448, 6.851, 23.38], [2.775, 1.606, 21.566], [9.262, 8.721, 17.827], [8.025, 8.604, 21.567], [8.041, -0.157, 18.349], [2.449, 3.353, 23.381], [1.46, 3.449, 19.409], [9.139, -0.145, 21.854], [4.16, -0.217, 19.621], [5.491, 1.61, 19.247], [6.747, 8.914, 17.576], [3.888, -0.146, 21.854], [5.257, -0.142, 23.328], [0.054, 5.108, 21.373], [8.025, 1.605, 21.566], [5.256, 6.857, 23.331], [0.236, 8.559, 19.239], [0.054, 8.607, 21.371], [1.919, 0.059, 15.547], [4.142, 8.444, 17.55], [6.554, 5.103, 22.957], [5.304, 8.607, 21.372], [4.178, 6.977, 19.788], [6.942, 1.482, 17.756], [7.699, 3.353, 23.38], [0.383, 1.675, 19.269], [2.818, -0.116, 17.603], [8.705, 0.611, 12.568], [6.532, 6.59, 16.328], [7.352, 8.782, 14.516], [1.328, -0.167, 19.151], [1.447, 9.406, 13.876], [9.448, 1.33, 17.827], [9.908, 9.383, 14.704], [6.761, 3.319, 19.573], [3.718, 8.927, 13.483], [4.429, 6.632, 14.688], [9.214, 5.193, 17.762], [2.731, 2.73, 13.836], [-0.002, 1.03, 15.907], [0.684, 6.325, 15.84], [4.099, 9.686, 11.269], [0.709, 10.392, 12.152], [5.639, 8.36, 15.693]]}, "run_times": ["melt and quench of 2 cells with the learned potential PET-MAD, 64 runs (162 atoms): 1,993 to 5,493 s each on 4 vCPUs (AMD EPYC, Intel Xeon).", "r²SCAN relaxation, 126 runs (162 atoms): 98 to 1,571 s each on 16 vCPUs (AMD EPYC, Intel Xeon).", "HSE06 single point, 3 runs (162 atoms): 834 to 1,563 s each on 16 vCPUs (Intel Xeon)."]}